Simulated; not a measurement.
{"formula": "TlInSiS4", "space_group": "Pnma", "property": "refractive index and optical absorption", "method": {"name": "r²SCAN+rVV10 by independent particles, moved to HSE06's gap, without excitons, local fields, phonons or spin–orbit coupling", "program": "dft", "known_error": "In our tests on 54 crystals with direct gaps over 1.2 eV, it missed the refractive index measured below the gap by 3% on average, while Abbe numbers were about a quarter too high, and absorption near the edge was often only half the measured."}, "notes": ["If p, d or f levels of Tl form a band edge, spin–orbit coupling mixes them, which can brighten a weak or forbidden transition, though not one that parity forbids, and can shrink the spread between polarisations.", "The onsets share the error of HSE06's gap. In our tests on 56 compounds of Tl, Pb or Bi, HSE06 without spin–orbit coupling missed the measured gap by 0.5 eV on average, and was usually too wide.", "The remaining notes are on the crystal's structure and ground state.", "The gap in r²SCAN+rVV10 is typically 20 to 30% too narrow, by our tests.", "With spin–orbit coupling a gap in r²SCAN+rVV10 is usually too narrow, so it needn't be nearer the real one than the gap without."], "caution": "Some of these results are doubtful; see the notes after them.", "values": {"refractive_index_at_long_wavelengths": 2.29, "electronic_permittivity": 5.26, "refractive_index_at_589_nm": 2.41, "refractive_index_at_589_nm_by_polarisation": {"along a": 2.47, "along b": 2.34, "along c": 2.4}, "birefringence_at_long_wavelengths": 0.102, "birefringence_at_589_nm": 0.13, "abbe_number": 15, "onset_of_direct_absorption_at_1_per_μm_eV": 3.63, "onset_above_band_gap_eV": 0.14, "onset_of_direct_absorption_at_10_per_μm_eV": 3.94, "direct_absorption_at_589_nm_per_μm": 0, "efficiency_of_an_ideal_solar_cell_0.5_μm_thick_by_direct_absorption_percent": 0.8}, "structure": {"cell": {"a": 16.643, "b": 7.493, "c": 11.863}, "sites": [["Tl", "4c", 0.0629, 0.25, 0.1367], ["Tl", "4c", 0.1688, 0.25, 0.4666], ["In", "8d", 0.1522, 0.4924, 0.7781], ["Si", "4c", 0.3319, 0.25, 0.7088], ["Si", "4c", 0.4834, 0.25, 0.8178], ["S", "4c", 0.1578, 0.25, 0.9124], ["S", "4c", 0.3561, 0.25, 0.3994], ["S", "4c", 0.3633, 0.25, 0.8858], ["S", "4c", 0.452, 0.25, 0.6407], ["S", "8d", 0.0427, 0.0121, 0.635], ["S", "8d", 0.2262, -0.0141, 0.1533]], "relaxed_in": "r²SCAN+rVV10", "starting_structure": "a measured one from the Crystallography Open Database"}, "ground_state": {"method": "r²SCAN+rVV10", "program": "dft", "energy_above_hull_meV_per_atom": 22, "magnetic_order": "none"}, "notes_on_the_results": {"notes": ["Every transition is moved up by 0.59 eV, which makes the least direct gap 3.52 eV, as in HSE06. The band gap in HSE06 is 3.49 eV, and without phonons nothing is absorbed between the two.", "The transition across r²SCAN+rVV10's least direct gap, at Γ, is forbidden or nearly so: its Kane energy 2|p|²/m is under 0.01 eV. The first transition at that point whose mean Kane energy is 1 eV or more lies 0.42 eV higher.", "Some polarisation reaches 1 per μm at 3.61 eV, and at 3.75 eV all of them do, a spread of 0.14 eV. By axis, it is first reached at 3.61 eV along a, 3.75 eV along b and 3.63 eV along c.", "Up to 11 eV, the mean ε₂, smoothed by 0.1 eV, has a peak of 7.9 at 5.9 eV.", "Spin–orbit coupling, which is left out, narrows the least direct gap by 0.20 eV, and may move the onsets by as much.", "The remaining notes are on the crystal's structure and ground state.", "The ground state's band edges weren't searched for again with spin–orbit coupling, so its gap with that may be too wide."]}, "run_times": {"this_property": ["HSE06 single point with band energies (56 atoms, 4 k-points, bands at 7 k-points): 56 s on 32 vCPUs (AMD EPYC).", "r²SCAN+rVV10 single point with independent-particle optics (56 atoms, 12 k-points, 6-point k-mesh for the optics, 480 bands, k·p interpolation between the k-points): 64 s on 16 vCPUs (AMD EPYC).", "r²SCAN+rVV10 single point with independent-particle optics (56 atoms, 12 k-points, 1 k-point for the optics, 114 empty bands): 57 s on 16 vCPUs (AMD EPYC).", "Together these used 62 vCPU-minutes."]}}